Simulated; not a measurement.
{"formula": "SrCaZnBi2", "space_group": "Cmc2_1", "property": "band gap", "method": {"name": "HSE06, without phonons or spin–orbit coupling, but for the values that name the coupling", "program": "dft"}, "notes": ["HSE06's band edges were sought on its k-mesh, at points where the ground state's bands lie at or near their edges, and where its own levels pointed to a narrower gap. So a place that symmetry doesn't fix is usually taken from those bands, and is only rough.", "The change that spin–orbit coupling makes to the gap is from HSE06 made self-consistent with it.", "In our tests on 16 gaps under 4 eV, HSE06 with the coupling was 0.2 eV narrower than measured on average, and it can be 1 eV narrower in an ionic crystal.", "Coordinates of k are in the reciprocal axes of the conventional cell."], "caution": "Some of these results are doubtful; see the notes after them.", "values": {"band_gap_eV": 0.39, "gap_type": "indirect", "valence_top_at": "near k = (0, 0.16, 0)", "conduction_bottom_at": "zone-boundary point k = (0, 1, 0)", "least_direct_gap_eV": 0.42, "least_direct_gap_at": "Γ", "band_gap_with_spin_orbit_eV": 0.0}, "structure": {"cell": {"a": 4.693, "b": 17.901, "c": 7.327}, "sites": [["Sr", "4a", 0, 0.2024, 0], ["Ca", "4a", 0, 0.0142, 0.2841], ["Zn", "4a", 0, 0.4105, 0.124], ["Bi", "4a", 0, 0.1637, 0.5214], ["Bi", "4a", 0, 0.4341, 0.5093]], "relaxed_in": "r²SCAN+rVV10", "starting_structure": "a calculated one, made by putting other elements into a structure from the Materials Project or the Crystallography Open Database and relaxing it with the learned potential PET-OMat"}, "ground_state": {"method": "r²SCAN+rVV10", "program": "dft", "energy_above_hull_meV_per_atom": 0, "band_gap_eV": 0.27, "band_gap_with_spin_orbit_eV": 0.0, "magnetic_order": "none"}, "notes_on_the_results": {"notes": ["At their nearest, the two edges' k-points lie 0.30 Å⁻¹ apart.", "With the coupling, any gap is under 0.05 eV."], "on_the_method": {"known_error": "In our tests on 27 semiconductors to which it gave under 1 eV, HSE06 missed the measured gap by 0.2 eV on average."}}, "run_times": {"this_property": ["HSE06 single point with band energies, 4 runs (10 atoms): from 30 s (36 k-points, bands at 2 k-points) to 42 s (48 k-points, bands at 4 k-points) on 16 vCPUs (AMD EPYC), summing to 2.5 min.", "HSE06+SOC single point with band energies (10 atoms, 36 k-points, bands at 1 k-point): 6.6 min on 32 vCPUs (AMD EPYC).", "Together these used 4.2 vCPU-hours."]}}